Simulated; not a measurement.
{"formula": "La2Ni2Ag3", "space_group": "C2/m", "property": "plasma frequency and Fermi velocity", "method": {"name": "r²SCAN", "program": "The DFT code and BoltzTraP2 26.3.1", "known_error": "In our tests on 28 metals, its plasma frequencies missed the measured ones by 13% in the median and were mostly too high, most of all in the magnets Fe and FeSn, at 1.7 and 2.6 times the measured."}, "notes": ["BoltzTraP2 interpolated the bands from 1107 irreducible k-points. The sums over the Fermi surface are at 300 K, without spin–orbit coupling. The plasma frequency is Drude's, unscreened. All electrons are taken to have one mean free path λ, which isn't calculated. Correlations that make electrons heavier are left out."], "values": {"plasma_frequency_eV": 3.22, "rms_fermi_velocity_1e5_m_per_s": 4.16, "resistivity_times_mean_free_path_1e-16_ohm_m2": 20.8, "lowest_plasma_frequency_eV": 2.45, "highest_plasma_frequency_eV": 3.84, "resistivity_times_mean_free_path_along_best_axis_1e-16_ohm_m2": 15.5, "resistivity_times_mean_free_path_along_worst_axis_1e-16_ohm_m2": 33.3}, "structure": {"cell": {"a": 9.836, "b": 4.194, "c": 6.964, "beta": 98.46}, "sites": [["La", "4i", 0.3761, 0, 0.6627], ["Ni", "4i", 0.0798, 0, 0.6475], ["Ag", "2a", 0, 0, 0], ["Ag", "4i", 0.3137, 0, 0.1257]], "relaxed_in": "r²SCAN", "starting_structure": "a calculated one from the Alexandria database"}, "ground_state": {"method": "r²SCAN", "program": "dft", "energy_above_hull_meV_per_atom": 48, "magnetic_order": "none"}, "notes_on_the_results": {"notes": ["The plasma frequency is 3.84 eV along b, 3.22 at 3° from the normal to the ab plane and 2.45 at 3° from a, with a root mean square of 3.22. On their own k-mesh, these sums have 0.47 states per eV and atom at the Fermi level.", "The resistivity times λ is 15.5 × 10⁻¹⁶ Ω m² along b, 20.2 normal to the ab plane and 33.3 along a, with a harmonic mean of 20.8."]}, "run_times": {"this_property": ["r²SCAN single point with band energies, 5 runs (7 atoms, 360 k-points): from 10 s (bands at 164 k-points) to 20 s (bands at 1,107 k-points) on 16 vCPUs (AMD EPYC), summing to 72 s.", "BoltzTraP2, band interpolation and Boltzmann transport, 3 runs (7 atoms, 5 bands): from 4 s (164 irreducible k-points) to 9 s (1,107 irreducible k-points) on 4 vCPUs (AMD EPYC), summing to 17 s.", "Together these used 20 vCPU-minutes."]}}